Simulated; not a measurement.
{"formula": "CuMn5Cl12", "space_group": "C2/m", "property": "electric field gradients and quadrupole couplings", "method": {"name": "r²SCAN+U+rVV10 (U = 1.7 eV on Mn)", "program": "dft", "known_error": "In our tests on 74 crystals, none a known magnet or with a U, 83 quadrupole couplings lay typically 10% from the measured ones, but small ones can be far off, and in four salts with nearly degenerate d orbitals Fe's Mössbauer splittings were mostly 1.6 to 3 times too large."}, "notes": ["The gradients are for atoms at rest. Vzz is the tensor's principal value of largest size. A coupling is the size of eQVzz/h, for the isotope's tabulated quadrupole moment Q (Stone, IAEA, INDC(NDS)-0833, 2021). A site's number counts its element's sites in the structure's order.", "The gradients are those of the magnetic state, whose order, uneven filling of the orbitals or slight distortion can give a site a gradient or an asymmetry that the structure's symmetry forbids. Where it makes a site's atoms differ, the largest is given. An NQR line leaves out the hyperfine field of that order, which would split it.", "The remaining notes are on the crystal's structure and ground state.", "r²SCAN binds monovalent Cu in halides too weakly against divalent Cu and the metal, by 0.3 to 0.5 eV for each Cu atom in our tests against measurement. So it makes the real CuCl, CuBr and CuI unstable, and halides with less Cu too stable.", "r²SCAN+U+rVV10 can choose the wrong magnetic order, or give one to a crystal that really has none."], "caution": "The crystal's structure or ground state is in some doubt; see the notes after the results.", "structure": {"cell": {"a": 6.422, "b": 10.849, "c": 11.771, "beta": 80.51}, "sites": [["Cu", "2a", 0, 0, 0], ["Mn", "2d", 0, 0.5, 0.5], ["Mn", "4g", 0, 0.3384, 0], ["Mn", "4h", 0, 0.1667, 0.5], ["Cl", "4i", 0.2043, 0, 0.3798], ["Cl", "4i", 0.389, 0, 0.8734], ["Cl", "8j", 0.117, 0.1557, 0.1126], ["Cl", "8j", 0.2043, 0.3328, 0.3787]], "relaxed_in": "r²SCAN+U+rVV10 (U = 1.7 eV on Mn)", "starting_structure": "a calculated one from the Alexandria database"}, "values": {"sites": {"Cu": {"Vzz_1e21_V_per_m2": -18.0, "asymmetry": 0.03, "Vzz_axis": "at 90° to its shortest bond (to Cl)", "isotope": "63Cu", "quadrupole_coupling_size_MHz": 95.5, "highest_NQR_line_MHz": 47.8}, "Mn1": {"Vzz_1e21_V_per_m2": 0.72, "asymmetry": 0.24, "isotope": "55Mn", "quadrupole_coupling_size_MHz": 5.72, "highest_NQR_line_MHz": 1.7}, "Mn2": {"Vzz_1e21_V_per_m2": 2.07, "asymmetry": 0.54, "isotope": "55Mn", "quadrupole_coupling_size_MHz": 16.5, "highest_NQR_line_MHz": 4.72}, "Mn3": {"Vzz_1e21_V_per_m2": 0.99, "asymmetry": 0.01, "isotope": "55Mn", "quadrupole_coupling_size_MHz": 7.92, "highest_NQR_line_MHz": 2.38}, "Cl1": {"Vzz_1e21_V_per_m2": -2.12, "asymmetry": 0.29, "isotope": "35Cl", "quadrupole_coupling_size_MHz": 4.18, "highest_NQR_line_MHz": 2.12}, "Cl2": {"Vzz_1e21_V_per_m2": -3.67, "asymmetry": 0.77, "isotope": "35Cl", "quadrupole_coupling_size_MHz": 7.24, "highest_NQR_line_MHz": 3.97}, "Cl3": {"Vzz_1e21_V_per_m2": 7.99, "asymmetry": 0.37, "isotope": "35Cl", "quadrupole_coupling_size_MHz": 15.8, "highest_NQR_line_MHz": 8.07}, "Cl4": {"Vzz_1e21_V_per_m2": -1.87, "asymmetry": 0.36, "isotope": "35Cl", "quadrupole_coupling_size_MHz": 3.69, "highest_NQR_line_MHz": 1.88}}}, "ground_state": {"method": "r²SCAN+U+rVV10", "program": "dft", "energy_above_hull_meV_per_atom": 14, "magnetic_order": "ferrimagnetic", "kind_of_order_is_decided_in_this_method": false}, "notes_on_the_results": {"notes": ["By Löwdin's projections, Cu's d orbitals hold 9.42 electrons, and dxy + dx²−y² − (dxz + dyz)/2 − dz² is −0.54, with z along the axis of Vzz. These counts move charge from anions to cations, so they compare only between sites with like neighbours, and to about 0.03 electron. A positive imbalance makes Vzz more positive, but uneven p orbitals, which aren't counted, often outweigh it.", "The remaining notes are on the crystal's structure and ground state.", "The magnetic order is undecided, since the lowest states are too close to rank with confidence.", "The gap depends on the order: in r²SCAN+U+rVV10 and on the same k-points, another state, with opposed spins and no net moment, has a gap that is 0.06 eV wider.", "The crystal has moments on Cu, which has no U, and in our tests on such compounds the gap in r²SCAN+U+rVV10 was typically a third of HSE06's."]}, "run_times": {"this_property": ["r²SCAN+U+rVV10 single point with electric field gradients (18 atoms, 128 k-points, spin-polarised): 2.2 min on 16 vCPUs (Intel Xeon).", "r²SCAN+U+rVV10 single point (18 atoms, 128 k-points, spin-polarised): 2.3 min on 16 vCPUs (Intel Xeon).", "Together these used 72 vCPU-minutes."]}}